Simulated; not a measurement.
{"formula": "FeGe", "space_group": "P6/mmm", "property": "vacancy", "of": {"defect": "Fe vacancy", "charge": 0}, "method": {"name": "r²SCAN supercell, relaxed in a fixed cell", "program": "dft", "known_error": "In 25 pure metals the vacancy's energy was 0.3 eV from the measured one on average and up to 1.1 eV off; no alloy or metallic compound was checked, and of magnetic compounds only two oxides, whose O vacancies were 0.3 and 0.9 eV too high."}, "notes": ["It is in an antiferromagnetic supercell of 48 atoms that repeats every 9.6 Å.", "In the compound the chemical potential of Fe is at most its element's, and wherever it is lower, the vacancy costs less by as much.", "The remaining notes are on the crystal's structure and ground state.", "r²SCAN puts the magnetic metals Cr, Fe and Co too low in energy beside many of their compounds, so one that has been made can seem unstable, most of all where that element is among its competing phases.", "r²SCAN can give a metal moments that are too large, or that the real one lacks, and can choose the wrong order."], "caution": "The crystal's structure or ground state is in some doubt; see the notes after the results.", "structure": {"cell": {"a": 4.986, "c": 4.087}, "sites": [["Fe", "3f", 0.5, 0, 0], ["Ge", "1a", 0, 0, 0], ["Ge", "2d", "1/3", "2/3", 0.5]], "relaxed_in": "r²SCAN", "starting_structure": "a calculated one from the Materials Project"}, "values": {"formation_energy_with_its_atom_put_in_its_element_eV": 0.83, "the_same_with_no_atom_moved_eV": 0.98, "element_as": "ferromagnetic bcc Fe (space group Im-3m)", "change_of_net_moment_muB": 2.6}, "ground_state": {"method": "r²SCAN", "program": "dft", "energy_above_hull_meV_per_atom": 58, "magnetic_order": "antiferromagnetic", "kind_of_order_is_decided_in_this_method": false}, "notes_on_the_results": {"notes": ["Relaxing moves the nearest atoms: 4 Fe by 0.02 Å inwards on average; 6 Ge by 0.08 Å inwards on average.", "A learned potential (PET-OMat) gave DFT its first guess, and found no other low minimum by pushing the atoms around this vacancy.", "The remaining notes are on the crystal's structure and ground state.", "The magnetic order is undecided, since the lowest states are too close to rank with confidence."]}, "run_times": {"this_property": ["The learned potential PET-OMat, relaxations of a supercell with a vacancy (47 atoms, 1 defect position): 19 s on 16 vCPUs (Intel Xeon).", "r²SCAN relaxation in a fixed cell, 2 runs (3×3×3 k-mesh, spin-polarised): 48 s (48 atoms, 4 steps) and 65 s (47 atoms, 5 steps) on 16 vCPUs (AMD EPYC).", "r²SCAN single point, 3 runs (spin-polarised): from 32 s (12 atoms, 864 k-points) to 3.5 min (47 atoms, 6×6×6 k-mesh) on 16 vCPUs (AMD EPYC), summing to 4.8 min.", "r²SCAN single point (12 atoms, 108 k-points, spin-polarised): 17 s on 4 vCPUs (AMD EPYC).", "Together these used 1.9 vCPU-hours.", "Its runs, timed or not, include those on the perfect crystal, but not any shared ones behind its element's energy."]}}